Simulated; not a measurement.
{"formula": "LaYMg2Au4", "space_group": "R-3m", "property": "optical response and colour of a metal", "method": {"name": "r²SCAN", "program": "dft", "known_error": "In our tests on 21 metals, its reflectance near 633 nm missed the measured one by 4 percentage points in the median, but by 19 to 28 in copper, TiN and AuAl₂, and in an earlier test by 38 in VN."}, "notes": ["The spectrum is that of independent particles, without local fields or spin–orbit coupling. The free electrons' damping isn't calculated, but taken as 0.1 eV. The transitions between bands are smeared by 0.1 eV, and their lifetimes, which would smooth peaks and dips, are left out.", "A reflectance is a flat surface's at normal incidence, and the colour is that of its mirror reflection in daylight. They and ε are means over polarisations. The film is free-standing and has that mean ε, and the sunlight is AM1.5G. The sphere is far smaller than the wavelength, and a value for a range is a mean over photon energy.", "r²SCAN puts the filled d bands of Au too high, so any transitions from them begin too low, in a true metal by some tenths of an eV. r²SCAN misplaces the f levels of La, so the transitions from or to them are unreliable.", "The lowest plasmon is taken as the first energy at which ε₁ rises through zero with an ε₂ under 2, or under 5 if that zero is sharp. The strongest peak of energy loss can lie far higher. Over 8 eV ε₁ often grazes zero, so the plasmon can be many eV wide, and another zero could have counted. Its energy hasn't been tested against measurement."], "structure": {"cell": {"a": 4.726, "c": 27.38}, "sites": [["La", "3a", 0, 0, 0], ["Y", "3b", 0, 0, 0.5], ["Mg", "6c", 0, 0, 0.2435], ["Au", "6c", 0, 0, 0.1168], ["Au", "6c", 0, 0, 0.3931]], "relaxed_in": "r²SCAN", "starting_structure": "a calculated one from the Alexandria database"}, "values": {"unscreened_plasma_energy_of_free_electrons_eV": 5.05, "least_unscreened_plasma_energy_over_polarisations_eV": 3.92, "polarisation_of_plasmon_and_onset": "across c", "lowest_plasmon_eV": 11.39, "interband_onset_eV": null, "reflectance_percent": {"450 nm": 41, "550 nm": 60, "633 nm": 66, "650 nm": 67}, "permittivity_at_633_nm": {"ε1": -8.5, "ε2": 11}, "interband_ε2": {"0.5 eV": 58, "0.75 eV": 29, "1 eV": 22, "1.25 eV": 17, "1.5 eV": 18, "2 eV": 10, "3 eV": 9.0, "5 eV": 6.0}, "plasmonic_quality_−ε1/ε2_at_633_nm": 0.78, "colour_CIELAB": {"L*": 81, "a*": 1, "b*": 17, "C*": 17}, "sunlight_absorbed_by_an_opaque_piece_percent": 34, "daylight_through_a_10_nm_film_percent": 42, "width_of_hyperbolic_range_eV": 0.0, "absorption_of_a_small_sphere_in_water_um2_per_um3": {"400 to 700 nm": 29, "700 to 1350 nm": 4.8}, "mean_interband_ε2_from_800_to_2500_nm": 25}, "ground_state": {"method": "r²SCAN", "program": "dft", "energy_above_hull_meV_per_atom": 15, "magnetic_order": "none"}, "notes_on_the_results": {"notes": ["The free electrons' plasma energy is 5.05 eV (5.5 across c and 3.9 along c). The plasmon is given for light polarised across c, where the crystal conducts best. That polarisation's ε₁ first rises through zero at 3.71 eV, but with an ε₂ of 5.1 that is too damped to count as a plasmon. The lowest zero that is sharp, or has little loss, is the plasmon at 11.39 eV.", "Up to 8 eV, the mean ε₂ of the transitions between bands has local peaks of 9.1 at 3.1 eV and 6.7 at 5.2 eV. For light polarised across c, the ε₂ of the transitions between bands is already over 1 at 0.3 eV, the lowest energy that is looked at, so no onset is given. A clear window, in which it stays under 1 just above the plasmon, is looked for only where the plasmon lies under 5 eV.", "At 633 nm, depending on the polarisation, it reflects 69% across c and 60% along c, a contrast of 9 points.", "Between 0.5 and 5 eV, a small sphere of it in water absorbs with its most prominent peak at 2.48 eV, where its cross-section for each volume is 40 μm² per μm³ and ε is −3.2 + 5.7i for the polarisation that absorbs most. By 5 eV that cross-section has risen further, to 56. The sphere's plasmon needs ε₁ near −3.5 and a small ε₂.", "From 3.71 eV to 4.73 eV, ε₁ is negative for one polarisation and positive for another, and that is the widest of several such stretches. But to count as hyperbolic it has to be larger in size than ε₂ in both, and no such range is 0.05 eV wide. Within that stretch it comes nearest at 4.20 eV, where ε is 1.5 + 6.0i across c and −2.1 + 4.6i along c."]}, "run_times": {"this_property": ["r²SCAN single point with independent-particle optics (8 atoms, 392 k-points, 128 bands, k·p interpolation between the k-points): 97 s on 4 vCPUs (AMD EPYC)."]}}